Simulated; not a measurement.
{"formula": "C4H4BrCsN2O3", "space_group": "P2_1/c", "property": "relaxed structure and formation energy", "method": {"name": "r²SCAN+rVV10", "program": "dft", "known_error": "On molecular and organic crystals with hydrogen in our tests, none with a Hubbard U, it put 14 formation energies 0.1 eV per atom below their measured enthalpies, and made volumes 5% too small, on average. Its competing phases and elements may have used any of our builds. Put on one zero, their energies agreed within 0.13 meV per atom in nine of ten, but about one magnetic run in fifty ended in another state."}, "notes": ["The hull is built from a list of measured and predicted phases of these elements, in the same method. Most of those were relaxed by a learned potential and then loosely by DFT, which in a few left the potential's cell as it was.", "The formation energy leaves out zero-point energy, which matters with so much hydrogen, and in our tests those of compounds rich in N–H bonds lay 0.06 to 0.19 eV per atom below their measured enthalpies.", "An organic compound can lie far above the hull and still keep, since its bonds change only over high barriers.", "The groups are judged by their atoms' distances, and leave out bonds to metals.", "A label such as C1 counts that element's sites, in the structure's order.", "Our list of phases has no other structure of this formula, so none was compared.", "The gap in r²SCAN+rVV10 is typically 20 to 30% too narrow, by our tests."], "structure": {"cell": {"a": 8.974, "b": 9.06, "c": 13.546, "beta": 131.85}, "sites": [["Cs", "4e", 0.1399, 0.1088, 0.3651], ["C", "4e", 0.233, 0.6356, 0.6608], ["C", "4e", 0.3432, 0.7296, 0.1762], ["C", "4e", 0.3399, 0.5116, 0.5573], ["C", "4e", 0.3995, 0.7234, 0.0943], ["O", "4e", 0.1416, 0.6288, 0.6981], ["O", "4e", 0.3641, 0.1045, 0.0226], ["O", "4e", 0.4548, 0.6109, 0.0779], ["N", "4e", 0.2517, 0.5135, 0.6095], ["N", "4e", 0.3962, 0.6444, 0.5429], ["H", "4e", 0.2002, 0.0871, 0.1128], ["H", "4e", 0.2641, 0.6289, 0.1621], ["H", "4e", 0.4861, 0.7313, 0.2799], ["H", "4e", 0.4683, 0.6382, 0.5079], ["Br", "4e", 0.126, 0.1801, 0.6315]], "relaxed_in": "r²SCAN+rVV10", "before_relaxation": {"source": "a measured one from the Crystallography Open Database", "space_group": "P2_1/c", "cell": {"a": 9.087, "b": 9.138, "c": 13.649, "beta": 130.38}, "sites": [["Cs", "4e", 0.1444, 0.1094, 0.3699], ["C", "4e", 0.2353, 0.6381, 0.6617], ["C", "4e", 0.3348, 0.7273, 0.1694], ["C", "4e", 0.3383, 0.5114, 0.557], ["C", "4e", 0.3966, 0.7251, 0.0926], ["O", "4e", 0.1491, 0.6311, 0.7016], ["O", "4e", 0.3624, 0.1031, 0.0241], ["O", "4e", 0.4532, 0.614, 0.0761], ["N", "4e", 0.2548, 0.5158, 0.6114], ["N", "4e", 0.3962, 0.6443, 0.5441], ["H", "4e", 0.213, 0.056, 0.11], ["H", "4e", 0.2488, 0.6449, 0.1429], ["H", "4e", 0.448, 0.7117, 0.2588], ["H", "4e", 0.454, 0.641, 0.516], ["Br", "4e", 0.1306, 0.1804, 0.6364]]}}, "values": {"formation_energy_eV_per_atom": -0.795, "energy_above_hull_meV_per_atom": 86, "cohesive_energy_eV_per_atom": 4.83, "band_gap_eV": 3.53, "gap_is_direct": false, "least_direct_gap_eV": 3.54, "density_g_per_cm3": 2.76, "volume_Å3_per_atom": 13.67, "magnetic_order": "none", "covalent_groups_of_non_metals_per_formula_unit": {"C4H4N2O3": 1}, "dimensions_of_bonding": 3, "is_polar": false, "nearest_neighbours_Å": {"N–H": 1.03, "C–H": 1.09, "C–O": 1.22, "H–Br": 2.28, "Cs–O": 3.06}, "neighbours": {"Cs": "5 O at 3.06 to 3.17 Å and 3 Br (1 at 3.56, 1 at 3.63 and 1 at 3.75 Å)", "C1 and C4": "1 O at 1.22 Å, 1 N at 1.38 Å and 1 C at 1.50 Å", "C2": "2 H at 1.09 and 1.10 Å (108° apart) and 2 C at 1.50 Å (C–C–C 116°)", "C3": "1 O at 1.23 Å and 2 N at 1.37 Å", "O1 and O3": "1 C at 1.22 Å and 2 Cs at 3.06 to 3.17 Å", "O2": "1 C at 1.23 Å and 1 Cs at 3.10 Å", "N1 and N2": "1 H at 1.03 to 1.04 Å and 2 C at 1.37 to 1.38 Å (C–N–C 125°)", "H1": "1 N at 1.04 Å, facing 1 Br at 2.28 Å (N–H···Br 173°)", "H2 and H3": "1 C at 1.09 to 1.10 Å", "H4": "1 N at 1.03 Å, facing 1 O at 1.83 Å (N–H···O 168°)", "Br": "1 H at 2.28 Å (bonded to another atom) and 3 Cs (1 at 3.56, 1 at 3.63 and 1 at 3.75 Å)"}, "shortest_distances_of_other_pairs_Å": {"Cs–C": 3.8, "Cs–N": 4.12}, "lowest_mixture_of_other_formulas": [{"formula": "C3H3O3N3", "space_group": "C2/c", "share_of_atoms": 0.4, "formation_energy_eV_per_atom": -0.711, "structure_is_from": "the Materials Project"}, {"formula": "NH4HCO3", "space_group": "Pccn", "share_of_atoms": 0.333, "formation_energy_eV_per_atom": -0.965, "structure_is_from": "the Materials Project"}, {"formula": "CsBr", "space_group": "Pm-3m", "share_of_atoms": 0.133, "formation_energy_eV_per_atom": -2.06, "structure_is_from": "the Materials Project"}, {"formula": "C", "share_of_atoms": 0.133}], "energy_above_that_mixture_meV_per_atom": 86}, "measured": ["Measured at an unlisted temperature: a = 9.087 Å, b = 9.138 Å, c = 13.649 Å and β = 130.38° (Braga et al., Chemical communications (Cambridge, England), 2010; COD 7112881). The relaxed volume is 5.0% smaller. In the measured cell, the relaxed fractional coordinates put every atom but H within 0.08 Å of its measured place, and every H within 0.33 Å. A measured place of H is often rough, above all where it was found with X-rays, which hardly see H and put it too near the atom that it is bonded to.", "Measured: volume 14.39 Å³/atom (293 K, diffraction)."], "notes_on_the_results": {"notes": ["DFT reaches this structure both by itself and after a learned potential has taken the relaxation's first steps. No distortion of lower symmetry was looked for, except any that an order of spins or orbitals brings, so the crystal may be unstable against one.", "The formation energy is relative to bcc Cs, graphite, O₂ molecules, N₂ molecules, H₂ molecules and solid Br₂.", "The relaxed crystal is itself among the listed phases, and the Materials Project or the COD lists a sample in its space group.", "No moments survive from a start with parallel spins.", "The band gap is indirect, from the zone-boundary point k = (0.5, 0, −1) to Γ. The least direct gap lies at the zone-boundary point k = (0.5, 0, −1). Here k is in the reciprocal axes of the conventional cell."]}, "run_times": {"relaxation_and_ground_state": ["The learned potential PET-MAD, first guess at the structure, which DFT may not use (60 atoms): 24 s on 4 vCPUs (AMD EPYC).", "r²SCAN+rVV10 single point, 3 runs (60 atoms): from 17 s (12 k-points, spin-polarised) to 21 s (54 k-points) on 16 vCPUs (AMD EPYC), summing to 55 s.", "r²SCAN+rVV10 relaxation, 2 runs (60 atoms): 24 s (12 k-points, 9 steps) and 30 s (8 k-points, 8 steps) on 16 vCPUs (AMD EPYC).", "r²SCAN+rVV10 single point with band energies, 3 runs (60 atoms, 12 k-points): from 13 s (bands at 9 k-points) to 39 s (bands at 59 k-points) on 16 vCPUs (AMD EPYC), summing to 71 s.", "Together these used 50 vCPU-minutes."]}}